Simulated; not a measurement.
{"formula": "CaMgPuN3", "space_group": "P2_1/m", "property": "plasma frequency and Fermi velocity", "method": {"name": "r²SCAN", "program": "The DFT code and BoltzTraP2 26.3.1", "known_error": "In our tests on 28 metals, its plasma frequencies missed the measured ones by 13% in the median and were mostly too high, most of all in the magnets Fe and FeSn, at 1.7 and 2.6 times the measured."}, "notes": ["BoltzTraP2 interpolated the bands from 932 irreducible k-points. The sums over the Fermi surface are at 300 K, without spin–orbit coupling. The plasma frequency is Drude's, unscreened. All electrons are taken to have one mean free path λ, which isn't calculated. Correlations that make electrons heavier are left out.", "In reality an actinide's 5f bands are much changed by spin–orbit coupling and by correlation, which are left out, so these figures are only a rough guide wherever those bands reach the Fermi level.", "These are the figures of the magnetic order that is given, and can change much with that order.", "The remaining notes are on the crystal's structure and ground state.", "A partly filled 5f shell has several states in r²SCAN, and a calculation can end in one that is up to 0.1 eV per atom above the lowest, with another gap and another ranking of the magnetic orders. In our tests, r²SCAN's volumes for metals with moments on plutonium ran from 6% too small to 10% too large.", "The ground state's moments on plutonium are the spins alone, without the orbital moments that spin–orbit coupling brings. The real moments on plutonium, and their order, may be quite different, and in many such metals they vanish.", "DFT can miss strong correlation in the 5f bands of plutonium, so the real states at the Fermi level may be quite different.", "r²SCAN can give a metal moments that are too large, or that the real one lacks, and can choose the wrong order."], "caution": "Some of these results are doubtful; see the notes after them.", "values": {"plasma_frequency_eV": 1.54, "rms_fermi_velocity_1e5_m_per_s": 2.6, "resistivity_times_mean_free_path_1e-16_ohm_m2": 59.3, "lowest_plasma_frequency_eV": 0.31, "highest_plasma_frequency_eV": 2.57, "resistivity_times_mean_free_path_along_best_axis_1e-16_ohm_m2": 22.1, "resistivity_times_mean_free_path_along_worst_axis_1e-16_ohm_m2": null, "spin_polarisation_of_current_percent": 100}, "structure": {"cell": {"a": 5.838, "b": 3.418, "c": 8.026, "beta": 91.72}, "sites": [["Ca", "2e", 0.0816, 0.25, 0.1766], ["Mg", "2e", 0.7583, 0.25, 0.4968], ["Pu", "2e", 0.415, 0.25, 0.8141], ["N", "2e", 0.1072, 0.25, 0.6617], ["N", "2e", 0.4339, 0.25, 0.3305], ["N", "2e", 0.7113, 0.25, 0.0088]], "relaxed_in": "r²SCAN", "starting_structure": "a calculated one from the Alexandria database"}, "ground_state": {"method": "r²SCAN", "program": "dft", "energy_above_hull_meV_per_atom": 60, "magnetic_order": "ferromagnetic"}, "notes_on_the_results": {"notes": ["The plasma frequency is 2.57 eV along b, 0.66 along [101] and 0.31 at 19° from [10−1], with a root mean square of 1.54.", "The resistivity times λ is 22.1 × 10⁻¹⁶ Ω m² along b, 230 along [101] and 1000 at 18° from [10−1], with a harmonic mean of 59.3. A product of over 999 isn't given as a value, since it is only rough, and the k-mesh's noise can make it far too low.", "The mean plasma frequency is 1.54 eV for the majority spin and 0.00 eV for the minority spin, which add in squares. In these sums the two spins have 0.18 and 0.00 states per eV and atom. With one relaxation time, the current's spin polarisation is 100%, in favour of the majority spin.", "Its free electrons move almost only along one direction. Such a metal often opens a gap by a Peierls distortion, which needs a larger cell or less symmetry than the relaxation allows.", "The remaining notes are on the crystal's structure and ground state.", "The ground state's bands, in r²SCAN, touch or overlap only slightly, and that functional can close a real gap."]}, "run_times": {"this_property": ["r²SCAN single point with band energies, 6 runs (12 atoms, 576 k-points, spin-polarised): from 42 s (bands at 350 k-points) to 70 s (bands at 130 k-points) on 16 vCPUs, summing to 5.2 min.", "BoltzTraP2, band interpolation and Boltzmann transport, 3 runs (12 atoms, 5 bands): from 3 s (130 irreducible k-points) to 5 s (932 irreducible k-points) on 4 vCPUs (Intel Xeon), summing to 11 s.", "Together these used 84 vCPU-minutes."]}}